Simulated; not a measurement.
{"formula": "Sr2ZnWO6", "space_group": "P2_1/c", "property": "Seebeck coefficient against doping and temperature", "of": {"carriers": "electrons"}, "method": {"name": "Boltzmann equation at a constant relaxation time, on HSE06's bands with spin–orbit coupling, as our own script fitted them to its levels and r²SCAN's", "program": "The DFT code and BoltzTraP2 26.3.1", "known_error": "In our only tests with gaps over 1 eV in r²SCAN, on three oxides and TiCoSb, whose gaps reach 2.2 eV, it fell short of all 14 measured coefficients, typically by a third."}, "notes": ["BoltzTraP2 interpolated the bands from 358 k-points that symmetry leaves distinct, and misses further points near the edges by about 2 meV.", "Each mass is that of one parabolic band with as many electrons and the same conductivity or Seebeck coefficient.", "The values without an axis are for grains of all orientations side by side. In so low a symmetry the axes are the conductivity's principal ones, which are found anew at each doping and temperature.", "While one sign of carrier conducts, the coefficient depends on how the relaxation time changes with energy, and not on its length. The second set of values has scattering in proportion to the density of states, which in doped crystals missed measurements by more, nearly always falling short, and sometimes had the wrong sign.", "Doping only moves the Fermi level in the static crystal's bands, which is crude at 10²¹ per cm³. Phonon drag and polarons are left out, and whether the crystal can be so doped or so heated isn't calculated.", "The remaining notes are on the crystal's structure and ground state.", "In a wide-gap oxide of Ti, V, Nb, Ta, Mo or W, the gap in r²SCAN is typically 0 to 15% below the measured edge of absorption, by our tests.", "With spin–orbit coupling a gap in r²SCAN is usually too narrow, so it needn't be nearer the real one than the gap without."], "caution": "Some of these results are doubtful; see the notes after them.", "structure": {"cell": {"a": 5.627, "b": 5.607, "c": 9.713, "beta": 125.35}, "sites": [["Sr", "4e", 0.2524, 0.017, 0.7495], ["Zn", "2a", 0, 0, 0], ["W", "2d", 0.5, 0, 0.5], ["O", "4e", 0.2077, 0.0063, 0.2609], ["O", "4e", 0.2666, 0.7173, 0.0273], ["O", "4e", 0.3125, 0.2373, 0.0279]], "relaxed_in": "r²SCAN", "starting_structure": "a measured one from the Crystallography Open Database"}, "values": {"net_doping_per_cm3": [1e+18, 1e+19, 1e+20, 1e+21], "seebeck_coefficient_microvolt_per_K": {"300 K": [-681, -483, -295, -141], "600 K": [-792, -594, -396, -206], "900 K": [-831, -633, -435, -238]}, "seebeck_coefficient_with_scattering_by_density_of_states_microvolt_per_K": {"300 K": [-552, -355, -170, -47], "600 K": [-692, -494, -298, -124], "900 K": [-764, -566, -369, -181]}, "seebeck_coefficient_by_axis_microvolt_per_K": {"best conducting": {"300 K": [-668, -471, -284, -139], "600 K": [-790, -592, -395, -208], "900 K": [-833, -635, -437, -241]}, "second": {"300 K": [-667, -470, -283, -152], "600 K": [-800, -602, -404, -210], "900 K": [-832, -634, -436, -237]}, "third": {"300 K": [-715, -518, -326, -131], "600 K": [-785, -586, -389, -200], "900 K": [-828, -629, -431, -235]}}, "conductivity_over_relaxation_time_1e18_per_ohm_m_s": {"300 K": [0.01, 0.1, 0.99, 8.2], "600 K": [0.0066, 0.066, 0.65, 5.9], "900 K": [0.0047, 0.047, 0.47, 4.4]}, "conductivity_over_relaxation_time_by_axis_1e18_per_ohm_m_s": {"best conducting": {"300 K": [0.012, 0.12, 1.1, 8.8], "600 K": [0.0073, 0.073, 0.72, 6.4], "900 K": [0.0053, 0.053, 0.52, 4.9]}, "second": {"300 K": [0.01, 0.1, 0.99, 8.4], "600 K": [0.0065, 0.065, 0.65, 6.0], "900 K": [0.0048, 0.048, 0.48, 4.5]}, "third": {"300 K": [0.0084, 0.084, 0.84, 7.5], "600 K": [0.0059, 0.059, 0.58, 5.2], "900 K": [0.0042, 0.042, 0.41, 3.8]}}, "fermi_level_above_the_conduction_band_bottom_eV": {"300 K": [-0.13, -0.07, 0.0, 0.07], "600 K": [-0.34, -0.22, -0.1, 0.02], "900 K": [-0.58, -0.4, -0.23, -0.04]}, "conductivity_mass_in_electron_masses": {"300 K": [2.7, 2.7, 2.8, 3.4], "600 K": [4.3, 4.3, 4.3, 4.8], "900 K": [5.9, 6.0, 6.0, 6.4]}, "seebeck_mass_in_electron_masses": {"300 K": [4.3, 4.3, 4.6, 5.6], "600 K": [5.0, 5.0, 5.1, 5.1], "900 K": [4.6, 4.6, 4.5, 4.4]}, "highest_power_factor_over_relaxation_time_1e10_W_per_m_K2_s": {"300 K": 16, "600 K": 25, "900 K": 25}, "doping_at_that_power_factor_per_cm3": {"300 K": 1e+21, "600 K": 1e+21, "900 K": 1e+21}, "seebeck_coefficient_at_that_power_factor_microvolt_per_K": {"300 K": -141, "600 K": -206, "900 K": -238}, "gap_of_these_bands_eV": 4.5}, "ground_state": {"method": "r²SCAN", "program": "dft", "energy_above_hull_meV_per_atom": 0, "magnetic_order": "none"}, "notes_on_the_results": {"notes": ["The bands are r²SCAN's, corrected by a fit to HSE06's own levels at 38 k-points. Near the edges the fit misses a point that is left out of it by about 5 meV, on average.", "The bands have a gap of 4.50 eV, against a gap of 3.33 eV in r²SCAN with spin–orbit coupling.", "Within 0.3 eV of their bottom, the conduction bands have minima at Γ (one valley), at the zone-boundary point k = (0.5, 0.5, −0.5) (one valley, 0.04 eV higher), at the zone-boundary point k = (0.5, 0.5, −0.5) (one valley, 0.05 eV higher), at the zone-boundary point k = (0, 0, 0.5) (one valley, 0.10 eV higher) and further off at other points. Here k is in the reciprocal axes of the conventional cell. Valleys with a barrier of under 15 meV between them count as one.", "The highest power factor is sought among the dopings of 10¹⁷ to 10²¹ per cm³ that give the coefficient the carriers' own sign, and leave the Fermi level within 0.5 eV of the gap. At 300, 600 and 900 K it is still rising at one of those limits."]}, "run_times": {"this_property": ["r²SCAN+SOC single point with band energies, 8 runs (20 atoms, 36 k-points): from 16 s (bands at 8 k-points) to 96 s (bands at 88 k-points) on 16 vCPUs (Intel Xeon), summing to 6.4 min.", "Gaussian-process model of a hybrid's correction to the bands, 3 runs: 2 to 3 s each on 4 vCPUs (AMD EPYC), summing to 8 s.", "HSE06+SOC single point with band energies, 3 runs (20 atoms, 18 k-points, light settings): from 2.6 min to 3.9 min (both of those: bands at 9 k-points) on 16 vCPUs (Intel Xeon), summing to 9.9 min.", "BoltzTraP2, band interpolation and Boltzmann transport (20 atoms, 19 bands, 358 irreducible k-points): 6 s on 4 vCPUs (AMD EPYC).", "BoltzTraP2, band interpolation and search for valleys (20 atoms, 19 bands, 358 irreducible k-points): 3 s on 4 vCPUs (AMD EPYC).", "Together these used 4.4 vCPU-hours."]}}